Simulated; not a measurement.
{"step": "Ir(CH2CHCH2)2(CH2CHCH)* → Ir(CH2CHCH2)2* + CH2CHCH*", "face": "Ir(211)", "about": "Part of a network of reactions for the thermal atomic layer deposition of Ir on itself. The slab was cut from the crystal at rev-vdW-DF2's lattice (a = 3.859 Å), and is 8.5 Å thick, with its lowest 50% of atoms held. It has (111) terraces three atoms wide, between (100) steps. In rev-vdW-DF2's tests of this slab with Cl, CO and an adatom, a finer k-mesh than the energies' moved an energy of adsorption by up to 0.008 eV (0.4%), a wider cell (where the site was the same) by 0.009 eV (0.5%), and more held layers by 0.02 eV (1.2%), where the percentages are of those energies' mean size.", "method": "Plane-wave PAW DFT in our DFT code. rev-vdW-DF2 made the structures and vibrations, from starts that learned potentials proposed, and r²SCAN+rVV10, optB88-vdW and RPBE are single points on those structures. optB88-vdW is close kin to rev-vdW-DF2, so their agreement shows little, and RPBE has no dispersion, so it binds large fragments too weakly. A star marks what is adsorbed. Each fragment is alone in its cell on a clean face, where a film that grows is crowded and rough. Energies are electronic, with no zero-point energy unless they say so. The slab is Ir120, with its lowest 60 atoms held, in a cell of 1.82 nm² by 25 Å, with a dipole correction. Its k-mesh is 2×2 shifted for structures and 2×2 shifted for energies, which are extrapolated from a Gaussian smearing of 0.2 eV. Each energy had a search for lower electronic states. rev-vdW-DF2's also tested for a magnet, and the other methods have spin only where it found one. Wavenumbers are with the slab held still, so by the reduced mass the stretch of a bond to one of its atoms is too low, by up to about half where that atom is much the lighter. Reactants and products are each at their lowest found, and apart, from runs that aren't among those timed here. Atoms count as bonded within 1.22 times the sum of their covalent radii plus 0.1 Å, and hollows of different stacking aren't told apart.", "search": "The learned potential PET-MAD began 32 scans, and refined the lowest, which it also tried at 24 other places. Another learned potential climbed from 32 copies of the lowest tops. DFT tried 2 of the lowest paths, and a lower one may exist. Moves between sites and conformers are taken to be faster than the step. One calculator jumped between all these structures, which is the likely cause of any warning on its trajectory's energy.", "known_errors": ["Against 15 barriers of small molecules on Ru, Rh, Ir and NiAl, derived from measurements (three are those of functionals that match molecular beams, one of them RPBE), the mean absolute error was 0.41 eV (46% of the mean size) in rev-vdW-DF2, 0.50 (55%) in r²SCAN+rVV10, 0.35 (39%) in optB88-vdW and 0.16 (18%) in RPBE. On average rev-vdW-DF2 put the 7 from the gas 0.56 eV (77%) too low, the 5 splittings on the surface 0.29 eV (31%) too low and the 3 recombinations 0.28 eV (22%) too high. In rev-vdW-DF2, 29 differences between them of over 0.2 eV (0.87 on average) were 58% off, and 86% had the right sign. So rev-vdW-DF2 missed our pass mark (0.2 eV and 25%, with differences under 50% off and 85% right in sign). RPBE met it. Trends between faces are barely tested. No measured case had a halogen, a precursor or a large ligand, or was on Mo or a silicide.", "In all 26 whole reactions that were checked against tabulated enthalpies (of metal halides, carbonyls and RuO₄), all four methods put the way from the gaseous precursor to the film too far uphill, by a mean 1.6 to 1.9 eV a molecule (47% to 57% of the mean size). Their spread doesn't show this error, and how it's shared among the steps is unknown.", "A random 162 steps were searched again on PET-MAD alone, about three times as hard and from another seed. In rev-vdW-DF2 its top was over 0.1 eV lower (about 14% of a typical barrier) in 24, and that much higher in 11. Only 10 of the lower ones were converged saddles that lead to the products, and those were at most 0.5 eV lower.", "As a test of the program alone, VASP made r²SCAN+rVV10 single points on the same structures for 1099 steps of smaller fragments without spin. Its barriers differed from our DFT code's by a mean 0.004 eV (0.6% of their mean size), and by at most 0.03."], "outcome": "The top is a saddle that was converged on DFT's forces, with a negative curvature along its mode. DFT relaxations from its two sides gave the structures before and after it. Those could stop at 0.05 eV/Å, so either may be a shelf and no true minimum.", "top_above_the_reactants_eV": {"rev-vdW-DF2": 0.2, "r²SCAN+rVV10": 0.2, "optB88-vdW": 0.18, "RPBE": 0.14, "range": "0.06 eV, 33% of their mean size (0.02 eV without RPBE)"}, "reaction_energy_eV": {"rev-vdW-DF2": -0.72, "r²SCAN+rVV10": -0.81, "optB88-vdW": -0.75, "RPBE": -1.04, "range": "0.32 eV, 39% of their mean size (0.09 eV without RPBE)", "signs": "agree"}, "rates": {"about": "By transition-state theory, at kT/h over the highest in free energy of the top and the two sides, with no tunnelling, diffusion or count of equivalent paths. Where two fragments meet, a constant is per site, and is to be multiplied by both coverages. The adsorbate's atoms vibrate harmonically on a rigid slab, with imaginary modes and those under 50 cm⁻¹ raised to that, which understates the entropy of what is loosely bound.", "°C": [200, 300, 400], "forward": {"rev-vdW-DF2_zero_point_change_to_the_top_eV": -0.02, "rev-vdW-DF2_prefactor_over_the_top_at_300_°C_per_s": "8.8e+12", "log10_rate_constant_per_s": {"rev-vdW-DF2": [11.0, 11.4, 11.7], "r²SCAN+rVV10": [11.0, 11.4, 11.7], "optB88-vdW": [11.2, 11.6, 11.8], "RPBE": [11.6, 11.9, 12.1], "range": [0.6, 0.5, 0.4], "range_without_RPBE": [0.2, 0.2, 0.1]}}, "backward": {"rev-vdW-DF2_zero_point_change_to_the_top_eV": -0.03, "rev-vdW-DF2_prefactor_over_the_top_at_300_°C_per_s": "2.8e+12", "log10_rate_constant_per_s": {"rev-vdW-DF2": [3.0, 4.7, 5.8], "r²SCAN+rVV10": [2.0, 3.8, 5.1], "optB88-vdW": [2.9, 4.6, 5.7], "RPBE": [0.2, 2.4, 3.9], "range": [2.8, 2.3, 1.9], "range_without_RPBE": [1.0, 0.9, 0.7]}}}, "in_rev-vdW-DF2": {"apart": {"Ir(CH2CHCH2)2(CH2CHCH)*": "Ir to 5 Ir; C to 1 Ir (×7)", "Ir(CH2CHCH2)2*": "Ir to 5 Ir; C to 1 Ir (×3)", "CH2CHCH*": "C to 2 Ir; C to 1 Ir (×2)"}, "along_the_path": {"before": {"eV_against_the_top_on_the_structures_mesh": -0.19, "parting_Ir1–C18_Å": 2.11, "bonded": "Ir to 5 Ir; C to 1 Ir (×7)"}, "top": {"eV_against_the_top_on_the_structures_mesh": 0.0, "parting_Ir1–C18_Å": 2.62, "bonded": "Ir to 5 Ir; C to 1 Ir (×7)"}, "after": {"eV_against_the_top_on_the_structures_mesh": -0.18, "parting_Ir1–C18_Å": 3.3, "bonded": "Ir to 5 Ir; C to 1 Ir (×6); C to 2 Ir"}}, "at_the_top": {"bonds_to_the_slab_Å": {"Ir1–Ir(s)": [2.66, 2.67, 2.68, 2.71, 2.71], "C5–Ir(s)": [2.21], "C7–Ir(s)": [2.1], "C10–Ir(s)": [2.12], "C13–Ir(s)": [2.17], "C18–Ir(s)": [2.03], "C20–Ir(s)": [2.23], "C22–Ir(s)": [2.12]}, "own_bonds_Å": {"Ir1–C2": 2.11, "C2–C5": 1.49, "C5–C7": 1.48, "C10–C13": 1.49, "Ir1–C15": 2.14, "C13–C15": 1.49, "C18–C20": 1.44, "C20–C22": 1.49}, "bader_charge_e": -0.44, "bader_charges_e": {"Ir1": 0.26, "C2": -0.1, "C5": -0.08, "C7": -0.13, "C10": -0.13, "C13": -0.09, "C15": -0.11, "C18": -0.23, "C20": -0.09, "C22": -0.11}, "work_function_eV": {"clean": 5.53, "with_it": 4.72}, "d_band_centre_of_the_bonded_atoms_when_clean_eV": -2.06, "largest_move_of_a_slab_atom_Å": 0.17, "wavenumbers_cm-1": "202i 87 102 103 118 129 150 161 168 194 198 217 342 347 359 391 405 447 475 494 510 532 574 577 609 642 671 690 709 763 830 843 853 893 901 916 950 969 990 1017 1019 1031 1041 1044 1090 1103 1110 1158 1160 1192 1284 1302 1312 1373 1378 1384 1387 1392 2895 2921 2922 2923 2937 2944 2948 2957 2962 2979 2993 3003 3008 3020", "structure_Å": "Ir1 0.00 0.00 0.89; C2 -0.36 1.68 2.12; H3 0.27 2.50 1.74; H4 -0.06 1.40 3.14; C5 -1.81 2.00 2.01; H6 -2.46 1.37 2.65; C7 -2.23 3.42 1.96; H8 -3.08 3.66 2.61; H9 -1.41 4.14 2.07; C10 -0.90 -3.67 1.99; H11 0.19 -3.76 2.13; H12 -1.43 -4.41 2.62; C13 -1.43 -2.29 2.14; H14 -2.46 -2.26 2.53; C15 -0.58 -1.15 2.59; H16 -1.11 -0.50 3.29; H17 0.39 -1.46 3.03; C18 2.54 0.33 1.41; H19 2.61 1.22 2.06; C20 3.28 -0.85 1.81; H21 3.89 -0.77 2.72; C22 2.72 -2.18 1.46; H23 1.65 -2.28 1.66; H24 3.27 -3.00 1.94; Ir(s) -0.18 1.45 -1.40; Ir(s) 0.37 -1.29 -1.41; Ir(s) 2.17 0.54 -0.58; Ir(s) -1.87 -1.73 0.09; Ir(s) -2.39 1.02 0.11; Ir(s) -3.03 3.63 0.03; Ir(s) -1.39 -4.37 0.06; Ir(s) 4.62 -0.37 0.09; Ir(s) 2.86 -2.21 -0.66"}}, "notes": ["Whatever has over nine atoms other than H is in a wider cell than the rest. Each energy is taken against its own cell's clean slab."], "run_times": ["a search for a fragment's poses with the learned potential PET-MAD (144 atoms): 2,047 s on 16 vCPUs (AMD EPYC).", "a search for a step's saddles with the learned potential PET-MAD (144 atoms): 1,834 s on 16 vCPUs (AMD EPYC).", "rev-vdW-DF2 search for a saddle and its ends in our DFT code, with the learned potential PET-MAD choosing the steps (144 atoms): 1,444 s on 16 vCPUs (AMD EPYC).", "rev-vdW-DF2 relaxation of a slab in our DFT code (120 atoms): 117 s on 16 vCPUs (AMD EPYC).", "rev-vdW-DF2 single point on a slab in our DFT code, with a search for lower electronic states, 3 runs (120 to 144 atoms): 74 to 1,242 s each on 16 vCPUs (AMD EPYC, Intel Xeon).", "r²SCAN+rVV10 single point on a slab in our DFT code, with a search for lower electronic states, 2 runs (120 to 144 atoms): 294 to 336 s each on 16 vCPUs (AMD EPYC, Intel Xeon).", "optB88-vdW single point on a slab in our DFT code, with a search for lower electronic states, 2 runs (120 to 144 atoms): 96 to 106 s each on 16 vCPUs (AMD EPYC).", "RPBE single point on a slab in our DFT code, with a search for lower electronic states, 2 runs (120 to 144 atoms): 81 to 299 s each on 16 vCPUs (AMD EPYC, Intel Xeon).", "searches for saddles and their ends with a learned potential, and not DFT (144 atoms): 37 s on one shared H100.", "rev-vdW-DF2 force constants of an adsorbate by finite differences in our DFT code, 4 runs (144 atoms): 1,900 to 6,274 s each on 16 vCPUs (AMD EPYC, Intel Xeon)."]}